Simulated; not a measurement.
{"formula": "Sm3ReO7", "space_group": "Amm2", "property": "refractive index and optical absorption", "method": {"name": "r²SCAN by independent particles, moved to HSE06's gap, without excitons, local fields, phonons or spin–orbit coupling", "program": "our DFT code", "known_error": "We have no test on magnets or with 4f electrons held in the core, and in our tests on 54 other crystals with direct gaps over 1.2 eV, it missed the refractive index measured below the gap by 3% on average."}, "notes": ["The shift exceeds the gap that it corrects, so the strength of the absorption near the edge is uncertain. Where that absorption is strong, the index is uncertain too, even at long wavelengths. In a magnet one shift for all transitions is crude, and those within an ion's own shell, which colour many such crystals, are missing. If p, d or f levels of Re form a band edge, spin–orbit coupling mixes them, which can brighten a weak or forbidden transition, though not one that parity forbids. The 4f electrons of Sm are held in the core, so every transition from or to them is missing, and the real crystal can absorb light below these onsets.", "Spin–orbit coupling, which is left out, may change the gap and this spectrum.", "Spin–orbit coupling, which is left out, may lower the onsets.", "The onsets share the error of HSE06's gap. In our one test on a magnet of a 4d or 5d metal HSE06's gap was about 2 eV wider than the measured one, and in 44 magnetic insulators of 3d metals it missed by 0.7 eV on average.", "Coordinates of k are in the reciprocal axes of the conventional cell.", "The remaining notes are on the crystal's structure and ground state.", "Sm is calculated as trivalent, with its 4f electrons held in the core, so their moment and levels are left out. Its PAW file is pslibrary's, regenerated with an added f projector that was set by agreement with VASP.", "Sm's empty 4f level may really lie below the conduction band, and narrow the gap.", "r²SCAN can choose the wrong magnetic order, or give one to a crystal that really has none."], "caution": "Some of these results are doubtful; see the notes after them.", "values": {"refractive_index_at_long_wavelengths": 2.18, "electronic_permittivity": 4.74, "refractive_index_at_589_nm": 2.11, "refractive_index_at_589_nm_by_polarisation": {"along a": 2.38, "along b": 1.84, "along c": 2.09}, "birefringence_at_long_wavelengths": 0.076, "birefringence_at_589_nm": 0.549, "abbe_number": null, "onset_of_direct_absorption_at_1_per_μm_eV": 1.89, "onset_above_band_gap_eV": 0.15, "onset_of_direct_absorption_at_10_per_μm_eV": 2.91, "direct_absorption_at_589_nm_per_μm": 4.4, "efficiency_of_an_ideal_solar_cell_0.5_μm_thick_by_direct_absorption_percent": 16.5}, "structure": {"cell": {"a": 7.507, "b": 10.676, "c": 7.527}, "sites": [["Sm", "4c", 0.2469, 0, 0], ["Sm", "4d", 0, 0.2209, 0.3373], ["Sm", "4e", 0.5, 0.2257, 0.7416], ["Re", "4c", 0.2523, 0, 0.541], ["O", "2a", 0, 0, 0.4603], ["O", "2b", 0.5, 0, 0.6361], ["O", "4d", 0, 0.1341, 0.0625], ["O", "4e", 0.5, 0.1314, 0.0186], ["O", "8f", 0.2126, 0.1245, 0.7367], ["O", "8f", 0.2918, 0.1324, 0.377]], "relaxed_in": "r²SCAN", "starting_structure": "a calculated one from the Materials Project"}, "ground_state": {"method": "r²SCAN", "program": "our DFT code", "energy_above_hull_meV_per_atom": 29, "magnetic_order_without_4f_moments": "antiferromagnetic"}, "notes_on_the_results": {"notes": ["Every transition is moved up by 1.23 eV, which makes the least direct gap 1.79 eV, as in HSE06. The band gap in HSE06 is 1.74 eV, and without phonons nothing is absorbed between the two.", "The transition across r²SCAN's least direct gap, at the zone-boundary point k = (0.5, 0, 0), is forbidden or nearly so: its Kane energy 2|p|²/m is under 0.01 eV. No transition at that point up to 3.0 eV higher has a mean Kane energy of 1 eV.", "The polarisations' onsets lie close together: their spread, from where one reaches 1 per μm to where all do, is 0.07 eV.", "Up to 9 eV, the mean ε₂, smoothed, has peaks of 0.80 at 2.0 eV, 3.2 at 3.0 eV and 4.0 at 5.8 eV.", "Light of 589 nm lies above the direct gap, so the index there is the real part of a complex one, which we haven't tested and which can change fast with the wavelength. The mean index rises by 0.0147 from 656 to 486 nm, for an Abbe number of 75.5, which doesn't count, since the crystal absorbs at or near those wavelengths.", "Sunlight (AM1.5G) offers 21.3 mA/cm² above the band gap of 1.74 eV, of which a film 500 nm thick on a mirror, with no reflection at its front, absorbs 12.6. With only the radiative loss of a perfect absorber with that gap, a film's efficiency would be 16.5%. That is as uncertain as the absorption near the edge.", "HSE06 can hold up moments and open a false gap in a compound of a 4d or 5d metal that is really a metal, as many ruthenates and molybdates are.", "The remaining notes are on the crystal's structure and ground state.", "The crystal's relaxation began in space group Cmcm with 22 atoms in the primitive cell, and didn't keep that symmetry.", "Without a U, the gap in r²SCAN of a compound with moments on an open d shell can be several times too narrow.", "The ground state leaves out spin–orbit coupling, which is strong on Re, and can change or remove the moments, and with them the order and any gap."]}, "run_times": {"this_property": ["Our DFT code, HSE06 single point with band energies (22 atoms, 36 k-points, bands at 3 k-points, spin-polarised): 8.6 min on 16 vCPUs (AMD EPYC).", "Our DFT code, r²SCAN single point with independent-particle optics, 2 runs (22 atoms, 128 k-points, spin-polarised): 1.7 min (1 k-point for the optics, 69 empty bands) and 16 min (106 empty bands) on 16 vCPUs (AMD EPYC).", "Together these used 7.0 vCPU-hours."]}}